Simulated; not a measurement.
{"material": "amorphous Nb₃₅Ti₃₅Ta₃₀ oxide", "nominal_atomic_percent": {"Nb": 10.53, "O": 69.92, "Ta": 9.02, "Ti": 10.53}, "how_its_cells_were_made": "The learned potential PET-MAD-S 1.6 cooled 6 melts of about 102 atoms (starting temperature 4100 to 4500 K) at 90 to 99 K/ps, with its pressure corrected to DFT's, to 45% of their starting temperature, and then to 300 K in a few ps. VASP, in r²SCAN+rVV10 without spin, then relaxed each glass's atoms and volume at 0 K. Springs kept the hot anions from pairing. So fast a quench leaves more disorder than a real glass has, and the composition may really crystallise or unmix.", "cell": "Number 4 of 6. One cell's values scatter about the glass's.", "atoms_in_the_cell": {"Nb": 11, "O": 72, "Ta": 9, "Ti": 11}, "structure": {"method": "A learned potential's quench, last relaxed in r²SCAN+rVV10 by our DFT code.", "cubic_cell_side_angstrom": 11.071, "positions_angstrom": {"Nb": [[7.53, 8.06, 2.12], [4.24, 1.47, 7.77], [0.57, 2.13, 3.18], [1.14, 6.89, 2.42], [9.62, 3.84, 7.56], [10.13, 10.19, 3.18], [7.94, 1.09, 9.38], [4.16, 6.5, 5.78], [6.28, 3.92, 1.36], [5.12, 0.04, 10.36], [5.33, 7.96, 10.4]], "O": [[2.52, 5.66, 2.34], [2.43, 6.35, 6.64], [7.57, 8.01, 6.93], [2.48, 1.16, 7.12], [0.58, 7.34, 9.2], [0.8, 0.1, 3.1], [10.7, 4.91, 8.82], [9.08, 8.65, 3.07], [8.41, 8.83, 0.48], [4.05, 7.76, 4.49], [4.01, 3.24, 8.21], [0.0, 10.81, 7.49], [10.67, 9.85, 1.25], [2.11, 9.31, 5.81], [5.61, 4.27, 10.54], [9.52, 0.61, 10.33], [2.14, 5.07, 8.85], [1.42, 3.85, 4.03], [0.3, 9.77, 10.1], [6.76, 7.27, 9.15], [1.96, 0.09, 0.75], [1.08, 1.83, 10.41], [4.41, 3.87, 1.72], [0.85, 8.74, 3.23], [0.73, 6.63, 4.36], [9.42, 8.72, 8.95], [0.13, 7.79, 6.86], [8.95, 5.39, 4.56], [5.37, 1.6, 6.3], [8.63, 2.77, 8.85], [7.0, 0.67, 0.1], [3.56, 1.09, 9.77], [9.24, 6.54, 10.46], [3.94, 4.98, 4.64], [2.16, 2.53, 2.06], [6.02, 7.37, 0.89], [3.62, 9.96, 2.86], [8.15, 4.14, 0.71], [4.64, 7.92, 7.17], [6.09, 0.3, 3.79], [10.94, 4.99, 6.37], [4.07, 6.63, 10.01], [2.87, 3.58, 10.62], [10.77, 5.4, 2.49], [10.16, 3.14, 3.73], [2.2, 8.16, 1.34], [8.03, 10.88, 8.07], [6.0, 1.39, 9.06], [4.12, 2.46, 3.99], [6.92, 3.35, 4.87], [4.23, 9.47, 10.82], [4.58, 10.6, 8.15], [8.4, 6.45, 1.96], [10.69, 1.63, 1.55], [6.58, 2.33, 2.29], [8.16, 5.06, 7.33], [8.68, 0.29, 2.8], [10.45, 9.79, 5.0], [9.87, 2.37, 6.45], [5.16, 5.46, 7.88], [0.85, 1.49, 5.02], [4.75, 10.09, 5.51], [6.32, 9.84, 1.96], [6.47, 8.1, 3.71], [0.01, 4.27, 0.18], [2.39, 9.24, 8.34], [10.97, 7.15, 0.93], [0.51, 2.79, 8.14], [4.54, 0.96, 0.91], [6.17, 6.11, 5.66], [6.41, 9.61, 9.73], [6.47, 5.1, 2.78]], "Ta": [[0.56, 1.38, 6.82], [0.85, 6.1, 7.71], [3.18, 4.0, 3.2], [1.06, 3.68, 9.85], [0.6, 9.15, 8.33], [5.17, 9.55, 3.8], [10.06, 8.4, 10.84], [4.21, 4.78, 9.4], [9.57, 5.4, 0.8]], "Ti": [[3.75, 9.44, 6.97], [2.92, 1.72, 0.39], [2.0, 9.82, 2.03], [7.19, 5.05, 4.49], [10.7, 4.87, 4.32], [6.85, 6.36, 7.48], [7.72, 8.99, 8.41], [0.72, 8.5, 5.15], [5.71, 1.98, 4.56], [0.01, 0.49, 0.21], [7.04, 0.48, 2.03]]}}, "density": {"method": "The volume that VASP's r²SCAN+rVV10 gave after the learned potential's quench.", "known_error": "It was 4% from the measured density (root mean square) in 45 oxide glasses and dense films.", "g_per_cm3": 5.3}, "thermal_conductivity": {"method": "Calculated by the harmonic theory of Allen and Feldman, in r²SCAN+rVV10 without spin, by our plane-wave PAW DFT code. That relaxed the cell's atoms again at its volume, to 0.003 eV/Å, and found its force constants by perturbation theory, at 500 eV and Γ. They were interpolated to 4×4×4 wavevectors, with the long-ranged forces of the Born charges. A mode's diffusivity sums its couplings to the others by the heat flux, and we gave that sum's delta function a Gaussian's standard deviation of 1.1 meV, which is four spacings of the lower half of the modes. The modes have Bose–Einstein statistics, and the structure is frozen at every temperature. Anharmonicity, the long free paths of sound waves, any electrons' heat and a film's interfaces are left out.", "known_error": "It usually reads low, and it failed its check on films. For about 55 bulk oxide glasses at room temperature, it gave a median 0.8 of the measured value, and 0.65 to 1.1 for eight in ten. About a quarter of those were measured as diffusivities, which we multiplied by our own heat capacities. For 19 oxide and nitride films the median was 0.8 too, but that range was 0.5 to 1.6, and it predicted the changes between one laboratory's films no better than assuming none. In–Zn and In–Ga–Zn oxides read 0.45 to 0.75, and no oxide of Hf or Zr could be checked. Other temperatures are nearly unchecked, and the cold values can be much lower still, as Si₃N₄'s was at 100 K.", "at_300_k_w_per_m_k": 0.832, "along_x_y_and_z_at_300_k_w_per_m_k": [0.854, 0.872, 0.769], "by_temperature_w_per_m_k": {"100 K": 0.402, "150 K": 0.564, "200 K": 0.682, "250 K": 0.768, "300 K": 0.832, "400 K": 0.915, "500 K": 0.963, "600 K": 0.993}}, "dielectric_response": {"method": "Perturbation theory in r²SCAN+rVV10 by our DFT code, on a shifted 2×2×2 mesh, with the ions' part from the harmonic modes at Γ. One soft mode can dominate that part in a cell.", "known_error": "These weren't themselves checked against measurements. In 356 oxide cells both constants were a median 2% above those of a method in VASP, whose static constant erred by about 25% against measured oxides. That one was 1.6 to 1.8 times too high for five of nine films with much La or Zr, and only 0.4 to 0.6 of the four highest measured constants, those of Nb₂O₅, SrTa₂O₆, LaLuO₃ and a bismuth borate.", "electronic_dielectric_constant": 4.84, "static_dielectric_constant": 24.4, "mean_born_charges_e": {"Nb": 6.35, "O": -2.59, "Ta": 6.5, "Ti": 5.31}}, "run_times": ["r²SCAN+rVV10 relaxation, perturbation theory with a field and Allen–Feldman sums in our DFT code (103 atoms): 619 s on 16 vCPUs (AMD EPYC)."]}